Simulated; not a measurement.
{"formula": "Ag2InBS4", "space_group": "I-4", "property": "infrared spectrum", "method": {"name": "r²SCAN, from the harmonic vibrations at Γ and the Born charges", "program": "dft", "known_error": "In our tests of r²SCAN on 200 measured infrared and Raman lines of 41 crystals, half of the frequencies were within 1.6% and nine in ten within 7%, soft ones worst, but no intensity was compared with a measurement."}, "notes": ["By symmetry, the optical modes are 3A, seen in Raman spectra alone; and 6B + 6E, seen in both Raman and infrared spectra.", "Only a few kinds of bond are examined in naming a mode's motion, so it may also stretch others.", "The lines are at their harmonic, transverse frequencies. Stability away from Γ wasn't calculated. Intensities are areas, averaged over directions and for a mole of the formula as it's written. A relative one has the largest as 100, and is null where symmetry forbids the line. Brackets give the direction of the field that is absorbed. Only the main shares of the kinetic energy are given.", "The remaining notes are on the crystal's structure and ground state.", "r²SCAN puts Cu's and Ag's filled d levels too high, so such a compound's gap is typically 0.6 to 1.1 eV too narrow, and can close."], "values": {"infrared_active_lines": 12, "strongest_line_cm-1": 595, "its_intensity_km_per_mol": 1298, "total_intensity_km_per_mol": 2736, "highest_polar_longitudinal_frequency_cm-1": 621, "lines": [{"frequency_cm-1": 28, "symmetry": "E (⊥ c)", "relative_intensity": 0, "raman_active": true, "kinetic_energy": "Ag 78%"}, {"frequency_cm-1": 58, "symmetry": "B (∥ c)", "relative_intensity": 0, "raman_active": true, "kinetic_energy": "Ag 94%"}, {"frequency_cm-1": 71, "symmetry": "B (∥ c)", "relative_intensity": 0, "raman_active": true, "kinetic_energy": "Ag 47%, In 44%"}, {"frequency_cm-1": 95, "symmetry": "E (⊥ c)", "relative_intensity": 0, "raman_active": true, "kinetic_energy": "Ag 52%, In 39%"}, {"frequency_cm-1": 170, "symmetry": "E (⊥ c)", "relative_intensity": 28, "raman_active": true, "kinetic_energy": "S 66%, Ag 16%", "motion": "stretches Ag–S"}, {"frequency_cm-1": 193, "symmetry": "B (∥ c)", "relative_intensity": 18, "raman_active": true, "kinetic_energy": "S 64%, In 22%", "motion": "shifts BS₄ groups"}, {"frequency_cm-1": 242, "symmetry": "E (⊥ c)", "relative_intensity": 10, "raman_active": true, "kinetic_energy": "S 81%", "motion": "turns BS₄ groups"}, {"frequency_cm-1": 258, "symmetry": "A", "relative_intensity": null, "raman_active": true, "kinetic_energy": "S 100%", "motion": "bends BS₄ groups"}, {"frequency_cm-1": 289, "symmetry": "A", "relative_intensity": null, "raman_active": true, "kinetic_energy": "S 100%", "motion": "turns BS₄ groups"}, {"frequency_cm-1": 303, "symmetry": "B (∥ c)", "relative_intensity": 0, "raman_active": true, "kinetic_energy": "S 93%", "motion": "bends BS₄ groups"}, {"frequency_cm-1": 349, "symmetry": "E (⊥ c)", "relative_intensity": 9, "raman_active": true, "kinetic_energy": "S 91%", "motion": "bends BS₄ groups"}, {"frequency_cm-1": 350, "symmetry": "B (∥ c)", "relative_intensity": 4, "raman_active": true, "kinetic_energy": "S 91%", "motion": "bends BS₄ groups"}, {"frequency_cm-1": 400, "symmetry": "A", "relative_intensity": null, "raman_active": true, "kinetic_energy": "S 100%", "motion": "stretches B–S symmetrically"}, {"frequency_cm-1": 573, "symmetry": "B (∥ c)", "relative_intensity": 41, "raman_active": true, "kinetic_energy": "B 87%", "motion": "stretches B–S antisymmetrically"}, {"frequency_cm-1": 595, "symmetry": "E (⊥ c)", "relative_intensity": 100, "raman_active": true, "kinetic_energy": "B 86%", "motion": "stretches B–S antisymmetrically"}]}, "structure": {"cell": {"a": 5.657, "c": 10.108}, "sites": [["Ag", "2a", 0, 0, 0], ["Ag", "2c", 0, 0.5, 0.25], ["In", "2b", 0, 0, 0.5], ["B", "2d", 0, 0.5, 0.75], ["S", "8g", 0.1993, 0.2954, 0.6437]], "relaxed_in": "r²SCAN", "starting_structure": "a calculated one, made by putting other elements into a structure from the Materials Project or the Crystallography Open Database and relaxing it with the learned potential PET-OMat"}, "ground_state": {"method": "r²SCAN", "program": "dft", "energy_above_hull_meV_per_atom": 23, "magnetic_order": "none"}, "notes_on_the_results": {"notes": ["The Born charges, as means over directions and each element's atoms, are 1.08 for Ag, 3.02 for In, 2.00 for B and −1.80 for S. A line's dipole needn't follow from the mean Born charges, since their principal values run from 0.75 to 1.33 for Ag and from −2.67 to −1.18 for S."]}, "run_times": {"this_property": ["r²SCAN DFPT Γ-point phonons, permittivity and Born charges with their ground state (8 atoms, 5×5×5 k-mesh, further k-points of its own for the field's response): 37 s on 16 vCPUs (AMD EPYC)."]}}